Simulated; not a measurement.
{"subject": "Diffusion of one Bi adatom on Ru(10-10)", "series": ["Adatoms on Ru(10-10), in which the adatom changes", "Bi adatoms on metals' hcp (10-10) faces, in which the substrate's metal changes"], "substrate": "The cell has Ru₆₄ and one adatom, in 10.76 × 8.49 Å at 90°, and is 23.3 Å high. It was cut from the hcp crystal (a = 2.691 Å in PBEsol, and r²SCAN+rVV10's c/a of 1.577), with close-packed rows along x, and its lowest 24 atoms are held. The clean slab was relaxed in each semilocal method, also from one random shake, which found nothing lower by over 0.02 eV. No other reconstruction was tried, whatever the real face does.", "method": {"PBEsol": "Plane-wave PAW in the DFT code, with a cutoff of 420 eV (the middle of a smooth one), 3 × 4 k-points shifted off Γ, Gaussian smearing of 0.15 eV extrapolated to zero, and a dipole correction. Sites and saddles were run without spin, unless a test of each found a lower magnetic state. Each site and saddle is converged to 0.03 eV/Å on DFT's own forces, and each saddle's DFT curvature along its path is negative or nearly zero, unless a doubt says otherwise. Forces had an SCF tolerance of 1e-6 eV an atom, which is looser than the default. Each energy had the default, and the program's search for lower electronic states. In a magnetic slab that search keeps the order of the slab's moments.", "r²SCAN+rVV10": "Converged in the same way at its own lattice constant (+0.2%), with a cutoff of 450 eV. Its points began at PBEsol's, and it had no search of its own for other sites or paths.", "RPBE": "Converged in the same way at its own lattice constant (+1.6%), with a cutoff of 420 eV. Its points began at PBEsol's, and it had no search of its own for other sites or paths.", "search": "The learned potential PET-MAD-S v1.6.0 and then PET-OMAD-S v1.0.0, corrected to this case's 25 PBEsol points, proposed the structures. From 10 unlike places it found 1 site and traced 2 paths between sites, and 1 exchange with one surface atom, of which DFT followed the lowest if it came within about 0.6 eV of the hops. Every energy here is DFT's, but which sites a saddle joins, and the stability of each point in other directions, rest on that corrected potential. An exchange that DFT didn't follow can still end far below the adatom's lowest site.", "left_out": "The energies have no zero-point or thermal part, and no spin–orbit coupling. The cell is neutral, and the surface has no defects but those named."}, "known_errors": ["Against 87 measured barriers on flat faces, mostly of metals, r²SCAN+rVV10's median error is 26% (0.08 eV), more often too high than too low, which misses our mark of 20%. Between cases that share an adatom or a substrate and differ by over 0.1 eV, it has the right order in 169 of 186 pairs, with a mean error of 47% of the mean difference. The measurements have errors too, and those of different laboratories sometimes differ severalfold. On the 67 that all three have, the median errors are 25% in r²SCAN+rVV10, 26% in PBEsol and 19% in RPBE.", "Against 26 measured adsorption energies of metal atoms, nearly all on metals, r²SCAN+rVV10's median error is 26% (0.53 eV; always guessing the measured median gives 15%), and it binds too strongly in 21. That misses our mark of 10%.", "A harder search from other starts, begun on another potential, was made for 24 random cases of this sort. It changed none of 31 barriers by over 0.03 eV, and 2 more had a value in only one of the searches. Rearranged structures are only met by chance, and it met one over 0.1 eV below the usual search's lowest in 1 of those cases. In one its lowest site was 1.6 eV (20%) higher.", "In 15 random cases on flat metals, two more layers with a finer k-mesh and more vacuum changed barriers by a mean of 0.01 eV (2% of their mean size) and at most 0.03 eV, and adsorption energies by a mean of 0.04 eV (1% or less of their mean size) and at most 0.14 eV. In 1 case the larger cell gave no barrier. In one more the two cells' lowest sites were unlike structures, 2.8 eV apart.", "In 11 random cases on flat metals, a wider cell changed barriers by a mean of 0.01 eV (3% of their mean size) and at most 0.07 eV, and adsorption energies by a mean of 0.04 eV (1% of their mean size) and at most 0.11 eV. In one more the two cells' lowest sites were unlike structures, 1.1 eV apart."], "meanings": "An adsorption energy is from the clean slab and the free atom, and is negative where the atom binds. A barrier for hopping is the highest saddle on the lowest route that was found from the adatom's lowest site to a copy of it, less that site's energy. A structure counts as rearranged, and not as a site, if an atom of the slab has left its place, or if the adatom lies over 2 Å below where it would touch the slab from above (by covalent radii).", "doubts": ["Some of these results are doubtful; see the notes after them."], "energies_eV": {"barrier for hopping, in the easiest direction": {"PBEsol": 0.276, "r²SCAN+rVV10": 0.34, "RPBE": 0.27}, "barrier for hopping, in any other direction": {"PBEsol": 1.126, "r²SCAN+rVV10": 1.135, "RPBE": 0.934}, "adsorption energy": {"PBEsol": -5.136, "r²SCAN+rVV10": -4.842, "RPBE": -4.074}}, "agreement_between_methods": ["The barrier for hopping spans 0.070 eV among these 3 methods, or 24% of their mean size.", "The adsorption energy spans 1.062 eV among these 3 methods, or 23% of their mean size.", "They agree on the sign of each energy that more than one of them gives."], "rates_per_second": {"about": "At 25, 100, 250 and 400 °C, for crossing one copy of that saddle from the site that its barrier counts from, by transition-state theory with no tunnelling or recrossing. Every method takes PBEsol's prefactors, which treat the adatom alone, on a held slab, as a quantum harmonic oscillator. The prefactors haven't been checked against measurements, and an error of 0.1 eV in a barrier changes a rate 49-fold at 25 °C and 5.6-fold at 400 °C.", "hopping, in the easiest direction": {"prefactor": "3.4e12, 3.4e12, 3.4e12, 3.4e12 (from vibrations of 1.3, 2.3 and 3.7 THz at the site, and 0.8 and 3.9 THz across the saddle)", "PBEsol": "7.4e7, 6.4e8, 7.5e9, 2.9e10", "r²SCAN+rVV10": "6.2e6, 8.8e7, 1.8e9, 9.8e9", "RPBE": "9.4e7, 7.8e8, 8.6e9, 3.3e10", "fastest_over_slowest": "15, 8.8, 4.7, 3.3"}, "hopping, in any other direction": {"prefactor": "1.4e12, 1.4e12, 1.4e12, 1.4e12 (from vibrations of 1.3, 2.3 and 3.7 THz at the site, and 1.9 and 4.0 THz across the saddle)", "PBEsol": "1.3e-7, 8.5e-4, 1.9e1, 5.1e3", "r²SCAN+rVV10": "8.9e-8, 6.4e-4, 1.6e1, 4.4e3", "RPBE": "2.2e-4, 3.3e-1, 1.4e3, 1.4e5", "fastest_over_slowest": "2.5e3, 5.2e2, 86, 32"}}, "routes_in_PBEsol": {"barrier for hopping, in the easiest direction": "The route runs along the close-packed rows. On the corrected potential the route has 1 move, of 2.7 Å, and advances by (-2.7, 0.0) Å.", "barrier for hopping, in any other direction": "The route runs across the close-packed rows. On the corrected potential the route has 1 move, of 4.2 Å, and advances by (0.0, 4.2) Å."}, "sites_and_saddles_in_PBEsol": {"lowest site": {"place": "a long bridge, in the trough", "nearest_neighbours_A": "2 Ru at 2.77, 2 Ru at 2.79", "height_over_the_clean_slab's_outermost_atom_A": 1.76, "most_displaced_atom_of_the_slab": "Ru, by 0.04 Å", "adatom's_Bader_charge_e": 0.24, "adatom's_Hirshfeld_moment_muB": 0.0, "change_in_the_work_function_eV": -0.27, "atoms_around_the_adatom_A": "Bi 0.00 0.00 0.00; Ru 0.00 2.16 -1.74; Ru 0.00 -2.16 -1.74; Ru -1.38 0.00 -2.43; Ru 1.39 0.00 -2.43; Ru -2.71 -2.13 -1.75; Ru -2.71 2.13 -1.75; Ru 2.71 -2.13 -1.75; Ru 2.71 2.13 -1.75"}, "saddle of the hop in the easiest direction": {"energy_over_the_lowest_site_eV": 0.276, "place": "a hollow of the trough", "nearest_neighbours_A": "1 Ru at 2.60, 2 Ru at 3.05, 2 Ru at 3.06", "height_over_the_clean_slab's_outermost_atom_A": 1.78, "most_displaced_atom_of_the_slab": "Ru, by 0.16 Å", "adatom's_Bader_charge_e": 0.23, "adatom's_Hirshfeld_moment_muB": 0.0, "change_in_the_work_function_eV": -0.23, "adatom's_rough_share_of_the_motion_along_the_path": 0.97, "atoms_around_the_adatom_A": "Bi 0.00 0.00 0.00; Ru -0.01 -0.01 -2.60; Ru 1.33 2.12 -1.74; Ru -1.34 2.12 -1.74; Ru 1.33 -2.13 -1.74; Ru -1.34 -2.13 -1.74; Ru 2.70 -0.01 -2.43; Ru -2.71 -0.01 -2.43"}, "saddle of the hop in another direction": {"energy_over_the_lowest_site_eV": 1.126, "place": "a short bridge, on a row", "nearest_neighbours_A": "2 Ru at 2.62", "height_over_the_clean_slab's_outermost_atom_A": 2.29, "most_displaced_atom_of_the_slab": "Ru, by 0.05 Å", "adatom's_Bader_charge_e": 0.26, "adatom's_Hirshfeld_moment_muB": 0.0, "change_in_the_work_function_eV": -0.28, "adatom's_rough_share_of_the_motion_along_the_path": 0.98, "atoms_around_the_adatom_A": "Bi 0.00 0.00 0.00; Ru 1.36 0.00 -2.24; Ru -1.36 0.00 -2.24; Ru 0.00 2.13 -2.94; Ru 0.00 -2.13 -2.94; Ru 0.00 0.00 -4.48; Ru 2.69 2.11 -2.95; Ru 2.69 -2.11 -2.95; Ru -2.69 2.11 -2.95; Ru -2.69 -2.11 -2.95"}}, "clean_surface": {"work_function_eV": {"PBEsol": 4.86, "r²SCAN+rVV10": 4.87, "RPBE": 4.57}, "top_layer's_d_band_centre_from_the_Fermi_level_eV": {"PBEsol": {"Ru": -1.56}}, "largest_Hirshfeld_moment_of_an_atom_muB": {"PBEsol": 0.0, "r²SCAN+rVV10": 0.99, "RPBE": 0.15}}, "free_atom": {"moment_muB": {"PBEsol": 3.0, "r²SCAN+rVV10": 3.0, "RPBE": 3.0}}, "notes_on_the_results": {"doubts": ["For the lowest site and clean slab, the program warned in RPBE that it couldn't confirm the electronic state as the lowest.", "The clean slab is magnetic in r²SCAN+rVV10 (up to 0.99 μB on an atom) and RPBE (up to 0.15 μB on an atom), but not in PBEsol. That magnetism may be an error of the functional, which its values then carry."]}, "run_times": ["r²SCAN+rVV10 relaxation of a bulk metal in the DFT code (2 atoms): 12 s on 8 vCPUs (AMD EPYC).", "r²SCAN+rVV10 relaxation of a clean slab (64 atoms): 2,455 s on 16 vCPUs (AMD EPYC).", "PBEsol relaxation of a bulk metal in the DFT code (2 atoms): 8 s on 8 vCPUs (AMD EPYC).", "PBEsol relaxation of a clean slab, 2 runs (64 atoms): 76 to 280 s each on 16 vCPUs (AMD EPYC).", "search for sites and paths on the learned potential PET-MAD-S v1.6.0 (65 atoms): 180 s on 8 vCPUs (AMD EPYC).", "PBEsol single points that steer the search in the DFT code, 3 runs (65 atoms): 13 to 19 s each on one H100.", "search for sites and paths on the learned potential PET-OMAD-S v1.0.0, corrected to the DFT points so far, 3 runs (65 atoms): 121 to 156 s each on 8 vCPUs (AMD EPYC, Intel Xeon).", "PBEsol points that settle a minimum, and its search for lower states, in the DFT code, 2 runs (65 atoms): 30 to 61 s each on one H100.", "PBEsol points that settle a saddle, and its search for lower states, in the DFT code, 2 runs (65 atoms): 30 to 37 s each on one H100.", "PBEsol single point of a clean slab, with the search for lower states, in the DFT code (64 atoms): 304 s on 16 vCPUs (AMD EPYC).", "PBEsol states of a free atom in the DFT code (1 atoms): 13 s on 8 vCPUs (AMD EPYC).", "PBEsol single points for the adatom's vibrations in the DFT code, 3 runs (65 atoms): 17 to 36 s each on one H100.", "r²SCAN+rVV10 single point of a clean slab, with the search for lower states, in the DFT code (64 atoms): 448 s on 16 vCPUs (AMD EPYC).", "r²SCAN+rVV10 states of a free atom in the DFT code (1 atoms): 44 s on 8 vCPUs (AMD EPYC).", "r²SCAN+rVV10 points that settle a saddle, and its search for lower states, in the DFT code, 2 runs (65 atoms): 49 to 71 s each on one H100.", "r²SCAN+rVV10 points that settle a minimum, and its search for lower states, in the DFT code (65 atoms): 46 s on one H100.", "RPBE relaxation of a bulk metal in the DFT code (2 atoms): 8 s on 8 vCPUs (AMD EPYC).", "RPBE relaxation of a clean slab, 2 runs (64 atoms): 275 to 700 s each on 16 vCPUs (AMD EPYC).", "RPBE single point of a clean slab, with the search for lower states, in the DFT code (64 atoms): 971 s on 16 vCPUs (AMD EPYC).", "RPBE states of a free atom in the DFT code (1 atoms): 14 s on 8 vCPUs (AMD EPYC).", "RPBE points that settle a saddle, and its search for lower states, in the DFT code, 2 runs (65 atoms): 42 to 47 s each on one H100.", "RPBE points that settle a minimum, and its search for lower states, in the DFT code (65 atoms): 56 s on one H100."]}